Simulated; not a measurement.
{"conductor": "Ti (hcp)", "space_group": "P6_3/mmc (194)", "shape": "a free-standing wire along [0001]", "atoms_in_the_bare_cut's_repeat": "Ti4", "nominal_diameter_nm_at_r²SCAN's_lattice": 0.44, "series": ["The wires of Ti (hcp) along [0001]"], "about": "The ballistic conductance counts the channels that are open along the current, with the atoms at rest. It's the most that this perfect periodic structure could pass, with ideal contacts, and isn't a resistivity: a real line conducts far less once it's longer than a mean free path, and roughness can scatter its surface's states most.", "method": "Plane-wave PAW DFT in VASP, in r²SCAN, PBEsol and RPBE, at 450 eV, with the datasets Ti_pv, about 11 Å of vacuum and no dipole correction. The structure is r²SCAN's, and in PBEsol and RPBE it's scaled evenly to that method's own bulk volume, without being relaxed again. The self-consistent run, which gives the work function, has a Gaussian smearing of 0.06 eV, and k-points that span 60 Å or more. In its fixed potential we took the bands and their slopes at 68 k-points in r²SCAN, on a mesh that is 7 times as fine near the Fermi level. Our own script then continued each level linearly across its cell of that mesh, found the chemical potential at 300 K, and averaged the number of open channels over the electrons' energies. The bulk's values are calculated likewise, along the same direction. The nominal diameter and cross-section are those of a cylinder that holds the conductor's atoms at the bulk's mean volume for an atom. The excess energy is at 0 K, over as much of the bulk crystal as its atoms make. 1 fΩ m² is 10⁻¹⁵ Ω m², and one quantum is 77.5 µS.", "structure_found_by": "Of the round cuts of about this diameter through the crystal, we took the one that breaks the fewest bonds for its girth, by a count of bonds and not by DFT. It keeps r²SCAN's bulk lattice along its axis, in the shortest repeat. PBEsol relaxed all its atoms, both as cut and from a shaken start with no symmetry. The shaken one ended no lower, to within 4 meV, so r²SCAN then relaxed the other. Longer repeats and other packings weren't searched, so it needn't be the lowest form, and a real wire might reconstruct or break up. r²SCAN's relaxation has 0.1 eV of smearing, and k-points that span 80 Å or more. With those it also tried a start with parallel moments and one with mixed signs. The cell is 0.359 eV lower with moments, so it was relaxed again with them, and the other methods start from those. Each method's final run also started from larger moments, whose state is taken, with no further relaxation, if it's over 3 meV lower. r²SCAN was also searched again with its final run's settings, from parallel and mixed moments, and the lowest settled state is taken if it's over 3 meV lower, in that method alone and with no further relaxation. Another magnetic order may be lower still.", "tests": "Our sums gave free electrons' exact conductance within 1% in one, two and three dimensions, but they can miscount at a node or a small gap, usually upwards, unless the mesh there is very fine. Several metals' bulk conductances are within about 1% of those that a second code, our DFT code, gave by another method, and CoSi's and CuAl2's within 3%. A finer mesh moved most tested bulks' by at most about 1%. In six wires, of Cu, Ru, Mo, NiAl, CoSi and NbAs, a cutoff of 600 eV, 5 Å more vacuum or denser k-points in the self-consistent run moved r²SCAN's conductance by at most 1.3%, its excess energy by 0.2% and its work function by 0.09 eV (2%). Two other settings matter more. ", "lab_check": "The conductance hasn't been checked against measurements. The work functions missed our check, on 24 clean faces of ten elements, in films of 1.5 nm or more, against Derry, Kern and Worth's recommended values (as arXiv:1902.07811 quotes them). On average r²SCAN's were 0.28 eV (5.9%) off, PBEsol's 0.20 eV (4.2%) and RPBE's 0.41 eV (8.7%), mostly too low, where our mark was 5%. Their changes between faces were 38 to 43% off, against a mark of 35%, though about 89% had the right sign.", "doubts": ["Some of these results are doubtful; see the notes after them."], "results": {"r²SCAN": {"ballistic_conductance_along": {"[0001]": {"in_quanta_of_2e2_over_h": 1.73, "per_area_of_the_cross_section_per_fOhm_m2": 0.896, "the_bulk's_per_fOhm_m2": 0.686, "over_the_bulk's": 1.31, "quanta_with_the_chemical_potential_shifted_by_eV": {"-0.2": 1.33, "-0.1": 1.5, "+0.1": 2.44, "+0.2": 1.78}, "percent_in_the_up_spin": 71, "conductivity_over_the_bulk's_if_all_states_had_one_lifetime": 1.64}}, "density_of_states_at_the_chemical_potential_per_eV_and_atom_of_the_conductor": 0.882, "the_bulk's_density_of_states": 0.801, "work_function_eV": 3.4, "excess_energy_eV_per_atom": 2.309, "excess_energy_per_nominal_surface_J_m2": 2.33, "moments_in_the_atoms'_spheres_muB": {"least": 0.01, "most": 0.64, "sum": 1.93}, "another_state_of_the_spins": {"from": "larger starting moments", "the_cell's_energy_over_the_state_above_eV": 0.067, "moments_muB": {"least": -0.1, "most": 1.11, "sum": 3.16}}}, "PBEsol": {"lengths_scaled_by": 0.9885, "ballistic_conductance_along": {"[0001]": {"in_quanta_of_2e2_over_h": 1.5, "per_area_of_the_cross_section_per_fOhm_m2": 0.799, "the_bulk's_per_fOhm_m2": 0.739, "over_the_bulk's": 1.08, "quanta_with_the_chemical_potential_shifted_by_eV": {"-0.2": 2.79, "-0.1": 1.58, "+0.1": 1.61, "+0.2": 1.65}, "percent_in_the_up_spin": 66, "conductivity_over_the_bulk's_if_all_states_had_one_lifetime": 1.42}}, "density_of_states_at_the_chemical_potential_per_eV_and_atom_of_the_conductor": 0.732, "the_bulk's_density_of_states": 0.924, "work_function_eV": 3.61, "excess_energy_eV_per_atom": 2.366, "excess_energy_per_nominal_surface_J_m2": 2.44, "moments_in_the_atoms'_spheres_muB": {"least": 0.07, "most": 0.48, "sum": 1.51}}, "RPBE": {"lengths_scaled_by": 1.0106, "ballistic_conductance_along": {"[0001]": {"in_quanta_of_2e2_over_h": 1.47, "per_area_of_the_cross_section_per_fOhm_m2": 0.748, "the_bulk's_per_fOhm_m2": 0.69, "over_the_bulk's": 1.08, "quanta_with_the_chemical_potential_shifted_by_eV": {"-0.2": 2.71, "-0.1": 1.3, "+0.1": 1.36, "+0.2": 0.758}, "percent_in_the_up_spin": 68, "conductivity_over_the_bulk's_if_all_states_had_one_lifetime": 1.31}}, "density_of_states_at_the_chemical_potential_per_eV_and_atom_of_the_conductor": 0.843, "the_bulk's_density_of_states": 0.956, "work_function_eV": 3.42, "excess_energy_eV_per_atom": 2.037, "excess_energy_per_nominal_surface_J_m2": 2.01, "moments_in_the_atoms'_spheres_muB": {"least": 0.04, "most": 0.53, "sum": 1.63}, "another_state_of_the_spins": {"from": "larger starting moments", "the_cell's_energy_over_the_state_above_eV": 0.061, "moments_muB": {"least": 0.12, "most": 0.9, "sum": 2.82}}}}, "agreement_on_the_conductance_per_area": {"[0001]": {"range_across_methods_as_percent_of_their_mean": 18, "it_is": "above the bulk's in every method"}}, "inside_the_wire": {"about": "In r²SCAN. The shares of the conductance along [0001] weigh each state by its projections on the atoms' spheres, which favour d orbitals.", "a_bond_joins_atoms_of_the_ideal_cut_within_A": 3.45, "percent_of_the_bulk's_bonds_lost": 62, "mean_change_in_a_bond's_length_percent": -7.8, "widest_distance_across_between_nuclei_A": 2.5, "percent_of_atoms_that_lost_a_bond": 100, "percent_of_the_conductance_on_those": 100}, "structure_in_r²SCAN": {"repeat_A": [[4.6383, 0.0, 0.0]], "currents'_directions": {"[0001]": [1.0, 0.0, 0.0]}, "atoms_A": [["Ti", 3.479, 3.6, 6.235], ["Ti", 1.16, 2.339, 5.507], ["Ti", 1.16, 4.861, 5.507], ["Ti", 1.16, 3.6, 7.691]], "their_moments_muB": [-0.01, 0.66, 0.65, 0.66]}, "notes_on_the_results": {"doubts": ["A start with moments didn't settle or gave no result, so a lower magnetic state may be missed.", "It has moments in r²SCAN, unlike the bulk in these runs. r²SCAN tends to overestimate a metal's moments, so they may be too large or spurious.", "In r²SCAN and RPBE two starts ended in different states of the spins. ", "In r²SCAN a start from larger moments didn't settle or gave no result."]}, "run_times": ["r²SCAN relaxation of a bulk crystal, in VASP, 2 runs (2 atoms): 20 to 37 s each on 16 vCPUs (Intel Xeon).", "r²SCAN bands of a bulk crystal, in VASP (2 atoms): 178 s on 16 vCPUs (AMD EPYC).", "PBEsol relaxation of a bulk crystal, in VASP, 2 runs (2 atoms): 11 to 24 s each on 16 vCPUs (AMD EPYC, Intel Xeon).", "PBEsol bands of a bulk crystal, in VASP (2 atoms): 70 s on 16 vCPUs (AMD EPYC).", "RPBE relaxation of a bulk crystal, in VASP, 2 runs (2 atoms): 8 to 22 s each on 16 vCPUs (AMD EPYC, Intel Xeon).", "RPBE bands of a bulk crystal, in VASP (2 atoms): 111 s on 16 vCPUs (Intel Xeon).", "PBEsol relaxation of a wire, in VASP, 2 runs (4 atoms): 32 to 59 s each on 16 vCPUs (AMD EPYC).", "r²SCAN relaxation of a wire, in VASP, 2 runs (4 atoms): 89 to 645 s each on 16 vCPUs (AMD EPYC).", "r²SCAN single point of a wire, in VASP, 5 runs (4 atoms): 145 to 1,147 s each on 16 vCPUs (AMD EPYC, Intel Xeon).", "r²SCAN bands of a wire, in VASP (4 atoms): 704 s on 16 vCPUs (AMD EPYC).", "single point or bands in VASP, with no result: 2,533 s on 16 vCPUs (AMD EPYC).", "r²SCAN single point of a bulk crystal, in VASP (2 atoms): 28 s on 16 vCPUs (Intel Xeon).", "PBEsol bands of a wire, in VASP (4 atoms): 221 s on 16 vCPUs (AMD EPYC).", "PBEsol single point of a wire, in VASP (4 atoms): 34 s on 16 vCPUs (AMD EPYC).", "PBEsol single point of a bulk crystal, in VASP (2 atoms): 15 s on 16 vCPUs (AMD EPYC).", "RPBE bands of a wire, in VASP (4 atoms): 228 s on 16 vCPUs (Intel Xeon).", "RPBE single point of a wire, in VASP (4 atoms): 47 s on 16 vCPUs (AMD EPYC).", "RPBE single point of a bulk crystal, in VASP (2 atoms): 11 s on 16 vCPUs (AMD EPYC)."]}